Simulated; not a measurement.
{"formula": "ScHf3", "space_group": "Pmm2", "property": "electric field gradients and quadrupole couplings", "method": {"name": "r²SCAN", "program": "dft", "known_error": "In our tests on 74 crystals, 83 quadrupole couplings of various elements lay typically 10% from the measured ones, and within 25% four times in five, though small ones can be far off."}, "notes": ["The gradients are for atoms at rest. Vzz is the tensor's principal value of largest size. A coupling is the size of eQVzz/h, for the isotope's tabulated quadrupole moment Q (Stone, IAEA, INDC(NDS)-0833, 2021). A site's number counts its element's sites in the structure's order.", "Spin–orbit coupling is left out, which can move the gradients at and beside Hf. In our tests it moved some heavy elements' by next to nothing, and Bi's in Bi₂Se₃ by over half."], "caution": "Some of these results are doubtful; see the notes after them.", "structure": {"cell": {"a": 3.214, "b": 5.041, "c": 5.597}, "sites": [["Sc", "1a", 0, 0, 0], ["Hf", "1b", 0, 0.5, 0.3313], ["Hf", "1c", 0.5, 0, 0.4956], ["Hf", "1d", 0.5, 0.5, 0.825]], "relaxed_in": "r²SCAN", "starting_structure": "a calculated one from the Alexandria database"}, "values": {"sites": {"Sc": {"Vzz_1e21_V_per_m2": 1.89, "asymmetry": 0.89, "Vzz_axis": "along b", "isotope": "45Sc", "quadrupole_coupling_size_MHz": 10.1, "highest_NQR_line_MHz": 1.98}, "Hf1": {"Vzz_1e21_V_per_m2": 13.9, "asymmetry": 0.26, "isotope": "177Hf", "quadrupole_coupling_size_MHz": 1133, "highest_NQR_line_MHz": 241}, "Hf2": {"Vzz_1e21_V_per_m2": -8.76, "asymmetry": 0.24, "isotope": "177Hf", "quadrupole_coupling_size_MHz": 714, "highest_NQR_line_MHz": 152}, "Hf3": {"Vzz_1e21_V_per_m2": 18.7, "asymmetry": 0.17, "isotope": "177Hf", "quadrupole_coupling_size_MHz": 1525, "highest_NQR_line_MHz": 326}}}, "ground_state": {"method": "r²SCAN", "program": "dft", "energy_above_hull_meV_per_atom": 9, "magnetic_order": "none"}, "notes_on_the_results": {"notes": ["At Hf1, Hf2 and Hf3, a coarser mesh of k-points may change the gradient by up to a quarter, or by 0.04 × 10²¹ V/m² where it is small.", "Where the asymmetry is near 1, Vzz's sign and axis say little."]}, "run_times": {"this_property": ["r²SCAN single point with electric field gradients, 2 runs (4 atoms): 37 s (10,560 k-points) and 38 s (4,356 k-points) on 16 vCPUs."]}}